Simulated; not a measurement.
{"subject": "A step of wet etching: the Si–O bond of Si(CH₂Cl)(OH)₂–OSiH₃, attacked in water by H₃O⁺ (hydrolysis), with 3 further water molecules", "context": "The cluster is a free molecule that stands for one site of a low-k film or a silane's monolayer, with no lattice to hold it. The etchant is met in acid baths. Clusters and etchants are crossed systematically, so this needn't be a workable etch, and one step's rate isn't a film's etch rate.", "cluster_smiles": "O[Si:1](O)(CCl)[O:2][SiH3]", "etchant_smiles": "[OH3+:3]", "numbered_atoms": "1 is the centre, 2 leaves it, and 3 or an atom like it attacks. Protons on N, O, S and halogens are free to move, so the names are of the starting forms.", "total_charge": 1, "method": {"search": "A learned potential (OrbMol-v2), with a correction for the solvent that we fitted to DFT, searched at random for the complexes, intermediates and saddles, with protons passing directly or by way of the other molecules. It kept only paths on which the named etchant breaks the named bond, though a water may bind the centre too, and which leave the cluster's other bonds whole. So an attack by another of the molecules, on another bond or on a capping group may be faster. Most of that search ran on a quicker network that we taught to copy the potential, which then refined the lowest. All structures are closed shells, so no path by way of radicals, or of the solid's own electrons and holes, was searched.", "structures_and_vibrations": "B3LYP-D4 in PySCF, in a C-PCM continuum of water with SMD's radii (but at least 2 Å for metals), then converged the lowest candidates, followed each saddle downhill to both its ends by relaxations in short steps, and gave the vibrations, by differences of its forces. Its basis is def2-SVP on H to F, and def2-TZVP on heavier atoms without the main groups' f functions, with diffuse functions on N, chalcogens and halogens. Every structure, vibration and energy here is from DFT or beyond. ", "energies": "Final energies are single points by PySCF, in the def2-TZVPD basis with density fitting, in SMD's continuum of water at 25 °C, with SMD18's radii for Br and I and at least 2 Å for each metal. Elements past Kr have def2's scalar-relativistic core potentials, and there is no other relativity, no spin–orbit coupling and no counterpoise correction. The second continuum is C-PCM, with 1.2 times the van der Waals radii (1.32 Å for H, and at least 2.4 Å for metals) and no surface tensions. The values in a vacuum are on the same structures. There most ions with two or more negative charges don't bind their last electrons, which only the basis holds in. CCSD(T) is a composite estimate of its basis limit in a vacuum, with ωB97M-V's solvation energy added: Hartree–Fock in quadruple zeta, MP2's correlation extrapolated from triple and quadruple zeta (both by PySCF), and Psi4's DLPNO-CCSD(T) less its local MP2 in triple zeta, with its normal cut-offs, but for a tight one on pairs and looser ones on triples. The bases are jun-cc-pV(n+d)Z for H, B to F and Al to Cl, cc-pwCVnZ for the d block, and aug-cc-pwCVnZ less its highest diffuse shell for the heavier p block, with core potentials from Cu on. The d block's outer cores and the heavier p block's d shells are correlated, and other cores are frozen. On 14 small reactions of ours, the local approximation was 0.014 eV (0.6% of their mean size) from canonical CCSD(T) on average, and at most 0.04 eV (3%), and bound every complex a little too weakly.", "charges_and_bond_orders": "Charges, Wiberg's bond orders (both in intrinsic atomic orbitals) and frontier levels are ωB97M-V's in SMD. Atoms are numbered by their lines in that point's own structure, and angles are in degrees.", "free_energies": "A free energy adds to each method's energy the zero-point and thermal terms of a rigid rotor and harmonic oscillator, with Grimme's free-rotor entropy for soft modes, at 1 mol/L. Each state is the lowest arrangement that was found for it, with no symmetry number or entropy of conformers, so values are for one bond. Changes of conformer and of hydrogen bonds, the moves of protons away from an intermediate's centre or within the reactants' and products' complexes, and a metal's uptake of water are all taken to be fast.", "barriers_and_rates": "The barrier is the largest rise in free energy along the path, from the separate reactants, their complex, or any intermediate that is reached before that rise's top. B3LYP-D4, with estimated thermal terms, judges which minima off the path are so reached. But where such a minimum seemed deep enough to raise the barrier, and its way in lay within about 30 kJ/mol of that top, ωB97M-V at 25 °C settles it for all methods. Every method's barrier is along the path that is lowest by ωB97M-V, which needn't be its own lowest. Rates are Eyring's, with no tunnelling or recrossing. The continuum is that of pure water at 25 °C at every temperature, which is a rough stand-in for a hot or concentrated bath, and its own entropy is counted in the energy. Bringing molecules together costs a gas's entropy here, so a barrier from the separate reactants probably grows too fast with temperature, by roughly 15 kJ/mol in 100 K, and these rates give no reliable activation energy."}, "known_errors": "These calculations missed their check against measurements, in every method. On 31 measured rates of molecules in water, ωB97M-V's barriers are 13 kJ/mol (17%) off on average, which is over a hundredfold in rate. It orders 49 of 53 clearly different pairs of molecules' rates rightly, but its differences are about as far off as the measured ones are large. Against 19 etch rates of Si, Ge and their compounds, each taken as one site's barrier, it's 27 kJ/mol (30%) off, and orders only 16 of 21 clear pairs rightly, so it doesn't predict selectivities. Its 22 activation energies are 30 kJ/mol (51%) too low on average. No molecule tested an oxidation, fluoride's attack on Si, or any bond of Si or Ge but Si–O, and nothing tested HfO₂, ZrO₂, a low-k film or any III–V compound but AlN. For Si–O bonds, ωB97M-V's barriers are 13 kJ/mol (19%) too high on average for four methylsiloxanes with H₃O⁺ and OH⁻, but 30 (30%) too low against six etch rates of silica. H₃O⁺ has to stay beside the bond, and one of its own few waters attacks, so its barrier is probably higher than in a bath. Water's own path also runs in such a bath, so a barrier above water's doesn't mean that this etchant slows the step. In our own tests, three new searches in place of the one, with an earlier and less thorough way of following them up, moved 102 barriers by 4 kJ/mol (6%) on average, 13 of them by over 10, and by at most 26. Converging and vibrating the structures again in a triple-zeta basis on every atom moved 21 smaller cases' barriers by 1.2 kJ/mol (1.4%) on average, and by at most 4. The forces leave out the grid's response. Adding it, on a finer grid, moved 34 structures' free energies by 0.3 kJ/mol on average (0.4% of a typical barrier), and by at most 3.", "separate_reactants": {"about": "The zero of every level is the cluster alone at 1 mol/L, and the etchant together with its waters at 1 mol/L, each in the continuum.", "cluster": {"centre": "Si2", "centre's_charge": 1.87, "centre's_neighbours": [{"atoms": "Si2–O6", "group": "O(Si), which leaves", "length_ang": 1.624, "bond_order": 0.73, "charge": -1.02, "hydrogen_bonds_accepted": 0}, {"atoms": "Si2–O1", "group": "OH", "length_ang": 1.636, "bond_order": 0.76, "charge": -0.91, "hydrogen_bonds_accepted": 0, "angle_from_the_leaving_atom": 111}, {"atoms": "Si2–O3", "group": "OH", "length_ang": 1.636, "bond_order": 0.76, "charge": -0.91, "hydrogen_bonds_accepted": 0, "angle_from_the_leaving_atom": 111}, {"atoms": "Si2–C4", "group": "CH₂(Cl)", "length_ang": 1.87, "bond_order": 0.73, "charge": -0.72, "angle_from_the_leaving_atom": 109}], "highest_filled_eV": -10.372, "lowest_empty_eV": 0.676}, "etchant_with_its_waters": {"molecules": "H₃O⁺ + 3 H₂O", "highest_filled_eV": -12.24, "imaginary_modes_counted_as_real_per_cm": ["30i"]}}, "mechanism": "associative: the centre takes a new group, and the bond breaks afterwards", "lowest_path_found": [{"point": "the reactants' complex", "molecules": "Si₂CH₇O₃Cl + H₃O⁺ + 3 H₂O", "energy_without_thermal_terms_by_ωB97M-V_kJ_per_mol": -39.6, "centre": "Si2", "centre's_charge": 1.84, "centre's_neighbours": [{"atoms": "Si2–O6", "group": "O(Si), which leaves", "length_ang": 1.639, "bond_order": 0.71, "charge": -1.01, "hydrogen_bonds_accepted": 1}, {"atoms": "Si2–O1", "group": "OH", "length_ang": 1.65, "bond_order": 0.73, "charge": -0.88, "hydrogen_bonds_accepted": 1, "angle_from_the_leaving_atom": 104}, {"atoms": "Si2–O3", "group": "OH", "length_ang": 1.621, "bond_order": 0.81, "charge": -0.91, "hydrogen_bonds_accepted": 0, "angle_from_the_leaving_atom": 111}, {"atoms": "Si2–C4", "group": "CH₂(Cl)", "length_ang": 1.865, "bond_order": 0.75, "charge": -0.7, "angle_from_the_leaving_atom": 110}]}, {"point": "saddle 1", "what": "Between the two ends of its descents, Si2–O11 forms and H19 moves from O10 to O6.", "unstable_mode_per_cm": "509i", "that_mode_mostly_changes": ["O10–H19", "O6–H19"], "free_energy_at_25_C_kJ_per_mol": {"ωB97M-V": 84.7, "PBE0-D3(BJ)": 86.4, "r²SCAN-D4": 82.7, "LC-ωPBE-D3(BJ)": 85.7, "ωB97M-V in C-PCM": 87.8}, "energy_without_thermal_terms_by_ωB97M-V_kJ_per_mol": 20.3, "note": "By ωB97M-V, with the thermal terms, it lies under a neighbouring minimum, and so is no barrier from that side.", "centre": "Si2", "centre's_charge": 1.78, "centre's_neighbours": [{"atoms": "Si2–O6", "group": "OH(Si), which leaves", "length_ang": 1.813, "bond_order": 0.47, "charge": -0.9, "hydrogen_bonds_accepted": 0}, {"atoms": "Si2–O1", "group": "OH", "length_ang": 1.655, "bond_order": 0.74, "charge": -0.88, "hydrogen_bonds_accepted": 0, "angle_from_the_leaving_atom": 89}, {"atoms": "Si2–O3", "group": "OH", "length_ang": 1.645, "bond_order": 0.77, "charge": -0.91, "hydrogen_bonds_accepted": 0, "angle_from_the_leaving_atom": 96}, {"atoms": "Si2–C4", "group": "CH₂(Cl)", "length_ang": 1.888, "bond_order": 0.73, "charge": -0.69, "angle_from_the_leaving_atom": 94}, {"atoms": "Si2–O11", "group": "OH₂", "length_ang": 1.985, "bond_order": 0.35, "charge": -0.7, "hydrogen_bonds_accepted": 0, "angle_from_the_leaving_atom": 178}], "other_changing_bonds": [{"atoms": "O6–H19", "length_ang": 1.197, "bond_order": 0.42}, {"atoms": "O10–H19", "length_ang": 1.218, "bond_order": 0.41}], "other_imaginary_modes_counted_as_real_per_cm": ["13i"]}, {"point": "intermediate 1", "what": "an adduct", "molecules": "Si₂CH₁₀O₄Cl⁺ + 3 H₂O", "free_energy_at_25_C_kJ_per_mol": {"ωB97M-V": 87.2, "PBE0-D3(BJ)": 90.7, "r²SCAN-D4": 88.7, "LC-ωPBE-D3(BJ)": 89.6, "ωB97M-V in C-PCM": 85.4}, "energy_without_thermal_terms_by_ωB97M-V_kJ_per_mol": 16.9, "centre": "Si2", "centre's_charge": 1.79, "centre's_neighbours": [{"atoms": "Si2–O6", "group": "OH(Si), which leaves", "length_ang": 1.874, "bond_order": 0.41, "charge": -0.84, "hydrogen_bonds_accepted": 0}, {"atoms": "Si2–O1", "group": "OH", "length_ang": 1.651, "bond_order": 0.74, "charge": -0.88, "hydrogen_bonds_accepted": 0, "angle_from_the_leaving_atom": 86}, {"atoms": "Si2–O3", "group": "OH", "length_ang": 1.637, "bond_order": 0.78, "charge": -0.91, "hydrogen_bonds_accepted": 0, "angle_from_the_leaving_atom": 95}, {"atoms": "Si2–C4", "group": "CH₂(Cl)", "length_ang": 1.886, "bond_order": 0.74, "charge": -0.69, "angle_from_the_leaving_atom": 92}, {"atoms": "Si2–O11", "group": "OH₂", "length_ang": 1.925, "bond_order": 0.39, "charge": -0.7, "hydrogen_bonds_accepted": 0, "angle_from_the_leaving_atom": 174}]}, {"point": "saddle 2", "what": "Between the two ends of its descents, Si2–O6 breaks and H24 moves from O10 to O11.", "unstable_mode_per_cm": "509i", "that_mode_mostly_changes": ["O10–H24", "O11–H24"], "free_energy_at_25_C_kJ_per_mol": {"ωB97M-V": 93.6, "PBE0-D3(BJ)": 92.5, "r²SCAN-D4": 88.1, "LC-ωPBE-D3(BJ)": 93.6, "ωB97M-V in C-PCM": 92.8}, "energy_without_thermal_terms_by_ωB97M-V_kJ_per_mol": 26.7, "centre": "Si2", "centre's_charge": 1.8, "centre's_neighbours": [{"atoms": "Si2–O6", "group": "OH(Si), which leaves", "length_ang": 2.003, "bond_order": 0.33, "charge": -0.84, "hydrogen_bonds_accepted": 0}, {"atoms": "Si2–O1", "group": "OH", "length_ang": 1.66, "bond_order": 0.73, "charge": -0.86, "hydrogen_bonds_accepted": 1, "angle_from_the_leaving_atom": 87}, {"atoms": "Si2–O3", "group": "OH", "length_ang": 1.655, "bond_order": 0.74, "charge": -0.88, "hydrogen_bonds_accepted": 0, "angle_from_the_leaving_atom": 82}, {"atoms": "Si2–C4", "group": "CH₂(Cl)", "length_ang": 1.887, "bond_order": 0.74, "charge": -0.69, "angle_from_the_leaving_atom": 89}, {"atoms": "Si2–O10", "group": "OH", "length_ang": 1.786, "bond_order": 0.52, "charge": -0.77, "hydrogen_bonds_accepted": 1, "angle_from_the_leaving_atom": 174}], "other_changing_bonds": [{"atoms": "O10–H24", "length_ang": 1.21, "bond_order": 0.41}, {"atoms": "O11–H24", "length_ang": 1.204, "bond_order": 0.42}]}, {"point": "the products' complex", "molecules": "SiCH₅O₃Cl + SiH₄O + H₃O⁺ + 2 H₂O", "energy_without_thermal_terms_by_ωB97M-V_kJ_per_mol": -15.4, "centre": "Si2", "centre's_charge": 1.86, "centre's_neighbours": [{"atoms": "Si2–O6", "group": "OH(Si), which leaves", "length_ang": 3.775, "bond_order": 0, "charge": -0.89, "hydrogen_bonds_accepted": 1}, {"atoms": "Si2–O1", "group": "OH", "length_ang": 1.655, "bond_order": 0.71, "charge": -0.87, "hydrogen_bonds_accepted": 1}, {"atoms": "Si2–O3", "group": "OH", "length_ang": 1.638, "bond_order": 0.74, "charge": -0.89, "hydrogen_bonds_accepted": 1}, {"atoms": "Si2–C4", "group": "CH₂(Cl)", "length_ang": 1.863, "bond_order": 0.76, "charge": -0.71}, {"atoms": "Si2–O11", "group": "OH", "length_ang": 1.629, "bond_order": 0.79, "charge": -0.9, "hydrogen_bonds_accepted": 0}]}], "barrier": {"range_over_the_methods_kJ_per_mol": 4.9, "that_range_as_percent_of_ωB97M-V's_barrier": 5, "by_ωB97M-V_it_runs": "from the separate reactants to saddle 2", "its_parts_by_ωB97M-V_kJ_per_mol": {"energy_in_a_vacuum": -15.5, "the_continuum": 42.2, "zero_point_energy": 6.3, "thermal_enthalpy": -5.3, "minus_T_times_entropy": 65.9}, "the_same_rise_by_the_structures'_B3LYP-D4_kJ_per_mol": 102.1}, "rates": [{"celsius": 25, "barrier_by_ωB97M-V_kJ_per_mol": 93.6, "log10_of_the_rate_per_second_with_1_mol_per_L_of_etchant": {"ωB97M-V": -3.6, "PBE0-D3(BJ)": -3.4, "r²SCAN-D4": -2.8, "LC-ωPBE-D3(BJ)": -3.6, "ωB97M-V in C-PCM": -3.5}, "log10_of_the_dilute_rate_constant_from_the_separate_reactants_by_ωB97M-V_L_per_mol_s": -3.6}, {"celsius": 80, "barrier_by_ωB97M-V_kJ_per_mol": 105.5, "log10_of_the_rate_per_second_with_1_mol_per_L_of_etchant": {"ωB97M-V": -2.7, "PBE0-D3(BJ)": -2.6, "r²SCAN-D4": -1.9, "LC-ωPBE-D3(BJ)": -2.7, "ωB97M-V in C-PCM": -2.6}}, {"celsius": 160, "barrier_by_ωB97M-V_kJ_per_mol": 122.6, "log10_of_the_rate_per_second_with_1_mol_per_L_of_etchant": {"ωB97M-V": -1.8, "PBE0-D3(BJ)": -1.7, "r²SCAN-D4": -1.2, "LC-ωPBE-D3(BJ)": -1.8, "ωB97M-V in C-PCM": -1.7}}], "another_path": {"mechanism": "associative: the centre takes a new group, and the bond breaks afterwards", "points": ["the reactants' complex", {"point": "saddle 3", "what": "Between the two ends of its descents, Si2–O11 forms.", "unstable_mode_per_cm": "96i", "that_mode_mostly_changes": ["Si2–O11"], "free_energy_at_25_C_kJ_per_mol": {"ωB97M-V": 67.2, "PBE0-D3(BJ)": 70.9, "r²SCAN-D4": 69.8, "LC-ωPBE-D3(BJ)": 68.8, "ωB97M-V in C-PCM": 65.6}, "energy_without_thermal_terms_by_ωB97M-V_kJ_per_mol": 7.1, "centre": "Si2", "centre's_charge": 1.81, "centre's_neighbours": [{"atoms": "Si2–O6", "group": "O(Si), which leaves", "length_ang": 1.618, "bond_order": 0.75, "charge": -1.0, "hydrogen_bonds_accepted": 0}, {"atoms": "Si2–O1", "group": "OH₂", "length_ang": 1.757, "bond_order": 0.52, "charge": -0.73, "hydrogen_bonds_accepted": 0, "angle_from_the_leaving_atom": 95}, {"atoms": "Si2–O3", "group": "OH", "length_ang": 1.635, "bond_order": 0.78, "charge": -0.89, "hydrogen_bonds_accepted": 0, "angle_from_the_leaving_atom": 120}, {"atoms": "Si2–C4", "group": "CH₂(Cl)", "length_ang": 1.875, "bond_order": 0.75, "charge": -0.69, "angle_from_the_leaving_atom": 118}, {"atoms": "Si2–O11", "group": "OH₂", "length_ang": 2.304, "bond_order": 0.21, "charge": -0.74, "hydrogen_bonds_accepted": 0, "angle_from_the_leaving_atom": 85}], "other_imaginary_modes_counted_as_real_per_cm": ["12i"]}, {"point": "intermediate 2", "what": "an adduct", "molecules": "Si₂CH₁₀O₄Cl⁺ + 3 H₂O", "free_energy_at_25_C_kJ_per_mol": {"ωB97M-V": 65.5, "PBE0-D3(BJ)": 69.2, "r²SCAN-D4": 68.8, "LC-ωPBE-D3(BJ)": 66.5, "ωB97M-V in C-PCM": 68.1}, "energy_without_thermal_terms_by_ωB97M-V_kJ_per_mol": -1.4, "centre": "Si2", "centre's_charge": 1.79, "centre's_neighbours": [{"atoms": "Si2–O6", "group": "O(Si), which leaves", "length_ang": 1.632, "bond_order": 0.72, "charge": -1.01, "hydrogen_bonds_accepted": 0}, {"atoms": "Si2–O1", "group": "OH₂", "length_ang": 1.971, "bond_order": 0.36, "charge": -0.7, "hydrogen_bonds_accepted": 0, "angle_from_the_leaving_atom": 86}, {"atoms": "Si2–O3", "group": "OH", "length_ang": 1.647, "bond_order": 0.77, "charge": -0.9, "hydrogen_bonds_accepted": 0, "angle_from_the_leaving_atom": 120}, {"atoms": "Si2–C4", "group": "CH₂(Cl)", "length_ang": 1.886, "bond_order": 0.75, "charge": -0.69, "angle_from_the_leaving_atom": 120}, {"atoms": "Si2–O11", "group": "OH₂", "length_ang": 1.838, "bond_order": 0.46, "charge": -0.71, "hydrogen_bonds_accepted": 0, "angle_from_the_leaving_atom": 95}], "imaginary_modes_counted_as_real_per_cm": ["66i", "14i"]}, {"point": "saddle 4", "what": "Between the two ends of its descents, H19 moves from O8 to O6 and H26 moves from O1 to O8.", "unstable_mode_per_cm": "424i", "that_mode_mostly_changes": ["O6–H19", "O8–H19"], "free_energy_at_25_C_kJ_per_mol": {"ωB97M-V": 102.1, "PBE0-D3(BJ)": 104.6, "r²SCAN-D4": 99.3, "LC-ωPBE-D3(BJ)": 104.0, "ωB97M-V in C-PCM": 100.1}, "energy_without_thermal_terms_by_ωB97M-V_kJ_per_mol": 37.7, "centre": "Si2", "centre's_charge": 1.78, "centre's_neighbours": [{"atoms": "Si2–O6", "group": "O(Si), which leaves", "length_ang": 1.814, "bond_order": 0.49, "charge": -0.92, "hydrogen_bonds_accepted": 1}, {"atoms": "Si2–O1", "group": "OH", "length_ang": 1.659, "bond_order": 0.74, "charge": -0.9, "hydrogen_bonds_accepted": 0, "angle_from_the_leaving_atom": 90}, {"atoms": "Si2–O3", "group": "OH", "length_ang": 1.66, "bond_order": 0.74, "charge": -0.9, "hydrogen_bonds_accepted": 0, "angle_from_the_leaving_atom": 93}, {"atoms": "Si2–C4", "group": "CH₂(Cl)", "length_ang": 1.893, "bond_order": 0.73, "charge": -0.7, "angle_from_the_leaving_atom": 97}, {"atoms": "Si2–O11", "group": "OH₂", "length_ang": 1.966, "bond_order": 0.37, "charge": -0.71, "hydrogen_bonds_accepted": 0, "angle_from_the_leaving_atom": 176}], "other_changing_bonds": [{"atoms": "O1–H26", "length_ang": 1.904, "bond_order": 0.06}, {"atoms": "O6–H19", "length_ang": 1.251, "bond_order": 0.37}, {"atoms": "O8–H19", "length_ang": 1.17, "bond_order": 0.45}]}, "intermediate 1", "saddle 2", "the products' complex"], "barrier_at_25_C_kJ_per_mol": {"ωB97M-V": 102.1, "PBE0-D3(BJ)": 104.6, "r²SCAN-D4": 99.3, "LC-ωPBE-D3(BJ)": 104.0, "ωB97M-V in C-PCM": 100.1}}, "net_reaction": {"about": "That bond's reaction with the neutral reagent, between separate molecules in the continuum with no explicit water, each at 1 mol/L but for water, which is pure. Against eight measured equilibria, ωB97M-V's net reactions are 28 kJ/mol (109%) too favourable for the four in which HF replaces a borate's OH, and 6 (47%) off on average for the rest.", "smiles": "O + O[Si](O)(CCl)O[SiH3] >> O[SiH3] + O[Si](O)(O)CCl", "free_energy_at_25_C_kJ_per_mol": {"ωB97M-V": 7.2, "PBE0-D3(BJ)": 7.9, "r²SCAN-D4": 6.5, "LC-ωPBE-D3(BJ)": 9.8, "CCSD(T)": 9.9, "ωB97M-V in C-PCM": 7.4}, "energy_without_thermal_terms_by_ωB97M-V_kJ_per_mol": 21.0}, "other_saddles_or_held_points": {"about": "These are the structures' own B3LYP-D4 energies, with no thermal terms, above the reactants' complex. None is on the paths above.", "list": [{"between": ["intermediate 1", "an adduct"], "is_a_saddle": true, "energy_kJ_per_mol": 80.1, "changing_bonds_ang": ["O–H 1.15", "O–H 1.28"]}, {"between": ["the reactants' complex", "the products' complex"], "is_a_saddle": true, "energy_kJ_per_mol": 102.5, "changing_bonds_ang": ["Si–O 2.44", "O–H 1.33", "O–H 1.11"]}]}, "starts_in_the_search": 9076, "series": ["Si(OH)₂R–OSiH₃, in which what changes is the group R on the centre", "Si(CH₂Cl)(OH)₂–OSiH₃ with each etchant"], "structures_ang": {"the separate cluster": ["O 0.907 -0.767 2.161", "Si 0.746 -0.020 0.715", "O 1.870 1.166 0.806", "C 1.090 -1.209 -0.687", "Cl 0.921 -0.357 -2.291", "O -0.747 0.593 0.526", "Si -2.075 0.906 -0.398", "H 0.304 -1.491 2.392", "H 1.916 1.835 0.107", "H 2.110 -1.614 -0.648", "H 0.378 -2.046 -0.699", "H -2.448 -0.300 -1.175", "H -3.182 1.275 0.514", "H -1.789 2.029 -1.321"], "the reactants' complex": ["O 0.952 1.083 -1.190", "Si -0.073 1.407 0.062", "O -1.617 1.046 -0.275", "C -0.042 3.206 0.553", "Cl 1.609 3.693 1.140", "O 0.495 0.471 1.282", "Si 1.893 0.169 2.137", "O -2.247 -0.916 -2.077", "O -1.093 -1.887 1.598", "O 1.671 -1.574 -1.458", "O -0.600 -2.539 -0.833", "H 0.842 1.540 -2.039", "H -1.859 0.340 -0.923", "H -0.289 3.864 -0.292", "H -0.747 3.412 1.371", "H 1.880 -1.268 2.486", "H 1.899 0.989 3.368", "H 3.071 0.482 1.298", "H -0.801 -2.317 0.152", "H -3.180 -1.188 -2.098", "H -2.019 -0.695 -2.996", "H -2.046 -1.784 1.752", "H -0.723 -0.982 1.635", "H 2.386 -1.786 -0.836", "H 1.539 -0.600 -1.393", "H 0.347 -2.181 -1.054", "H -1.247 -1.984 -1.373"], "saddle 1": ["O -1.552 -1.094 -0.368", "Si -0.167 -0.466 0.285", "O 1.314 -1.095 -0.059", "C -0.252 0.834 1.651", "Cl -1.757 1.851 1.529", "O -0.152 0.766 -1.044", "Si -1.265 0.943 -2.297", "O -2.343 -1.928 3.209", "O 3.188 0.064 -1.815", "O 1.784 2.201 -1.156", "O -0.208 -1.859 1.699", "H -1.971 -1.855 0.057", "H 1.864 -0.692 -0.764", "H -0.245 0.420 2.665", "H 0.593 1.529 1.553", "H -0.769 2.112 -3.060", "H -1.263 -0.252 -3.165", "H -2.616 1.222 -1.775", "H 0.781 1.516 -1.062", "H -2.658 -1.026 3.386", "H -3.094 -2.373 2.784", "H 4.095 -0.098 -1.506", "H 3.203 -0.126 -2.767", "H 2.024 2.560 -0.284", "H 2.481 1.526 -1.398", "H 0.021 -2.762 1.422", "H -1.036 -1.918 2.276"], "intermediate 1": ["O -1.632 -0.977 -0.423", "Si -0.216 -0.540 0.305", "O 1.239 -1.195 -0.062", "C -0.212 0.741 1.689", "Cl -1.759 1.698 1.726", "O -0.120 0.795 -1.008", "Si -1.191 1.040 -2.306", "O -2.415 -1.901 3.183", "O 3.180 -0.066 -1.677", "O 1.941 2.206 -0.891", "O -0.438 -2.016 1.520", "H -2.062 -1.804 -0.160", "H 1.854 -0.761 -0.696", "H -0.098 0.301 2.686", "H 0.595 1.469 1.533", "H -0.600 2.191 -3.025", "H -1.209 -0.151 -3.176", "H -2.533 1.382 -1.802", "H 0.709 1.444 -0.957", "H -2.780 -1.002 3.234", "H -3.157 -2.454 2.890", "H 4.068 -0.324 -1.382", "H 3.158 -0.266 -2.627", "H 2.572 1.528 -1.235", "H 1.959 2.941 -1.524", "H 0.358 -2.299 2.000", "H -1.209 -1.979 2.185"], "saddle 2": ["O 0.061 -1.196 -0.500", "Si 0.678 0.037 0.424", "O 2.296 0.380 0.485", "C -0.487 1.334 1.144", "Cl -2.143 0.644 1.449", "O 0.796 1.115 -1.260", "Si 2.187 1.783 -1.952", "O -1.515 1.592 -2.271", "O -1.907 -3.038 0.081", "O 0.690 -1.034 1.853", "O -0.875 -2.774 2.445", "H 0.015 -1.024 -1.452", "H 2.838 -0.104 1.126", "H -0.111 1.672 2.120", "H -0.633 2.210 0.504", "H 3.148 0.712 -2.280", "H 1.708 2.436 -3.192", "H 2.780 2.790 -1.050", "H -1.517 1.614 -3.242", "H -1.862 2.457 -1.999", "H 1.044 -0.657 2.674", "H -2.792 -2.656 -0.026", "H -1.281 -2.345 -0.237", "H -0.108 -1.893 2.154", "H -0.103 1.338 -1.692", "H -1.398 -2.954 1.594", "H -1.510 -2.436 3.100"], "the products' complex": ["O -0.865 0.688 -1.757", "Si -1.520 -0.506 -0.815", "O -0.850 -0.293 0.664", "C -3.377 -0.384 -0.731", "Cl -4.137 -0.464 -2.382", "O 1.731 -1.085 1.015", "Si 2.144 -2.695 0.987", "O 0.809 2.385 -0.630", "O 2.870 1.015 -0.251", "O -0.536 2.239 1.628", "O -1.159 -1.998 -1.362", "H -1.110 0.786 -2.691", "H -0.830 0.607 1.079", "H -3.692 0.567 -0.280", "H -3.805 -1.207 -0.141", "H 1.649 -3.341 -0.255", "H 3.622 -2.735 1.031", "H 1.575 -3.405 2.160", "H 0.350 2.460 0.265", "H 0.204 1.789 -1.169", "H 1.702 1.841 -0.469", "H 3.513 1.451 0.332", "H 2.547 0.219 0.247", "H -1.311 2.818 1.716", "H -0.048 2.323 2.464", "H 0.775 -0.835 0.943", "H -0.250 -2.238 -1.598"], "saddle 3": ["O 1.512 -0.577 0.733", "Si 0.367 0.412 -0.159", "O 0.956 1.820 0.428", "C 0.846 -0.073 -1.905", "Cl 0.328 -1.788 -2.224", "O -0.955 -0.257 0.491", "Si -2.367 -1.087 0.317", "O -3.044 2.517 0.576", "O 0.967 -2.945 1.495", "O 4.038 -0.330 0.470", "O -1.111 1.852 -1.184", "H 2.527 -0.463 0.626", "H 0.600 2.633 0.039", "H 0.404 0.543 -2.695", "H 1.939 -0.053 -2.013", "H -2.088 -2.540 0.366", "H -3.253 -0.709 1.440", "H -3.010 -0.743 -0.973", "H -3.303 3.452 0.564", "H -2.755 2.353 1.488", "H -1.564 1.507 -1.969", "H 0.363 -3.391 0.879", "H 0.498 -2.940 2.346", "H 4.372 0.496 0.857", "H 4.292 -0.289 -0.467", "H 1.275 -1.532 1.036", "H -1.835 2.133 -0.563"], "intermediate 2": ["O 2.259 -0.541 0.914", "Si 0.874 0.509 -0.016", "O 1.566 1.875 0.592", "C 1.439 -0.197 -1.671", "Cl 0.869 -1.917 -1.850", "O -0.200 -0.321 0.890", "Si -1.592 -1.184 0.998", "O -1.848 0.570 -2.721", "O 1.797 -2.990 1.671", "O -1.963 2.904 0.775", "O -0.394 1.573 -0.816", "H 3.165 -0.537 0.564", "H 2.280 1.750 1.234", "H 1.036 0.350 -2.530", "H 2.533 -0.222 -1.752", "H -1.269 -2.626 1.110", "H -2.318 -0.743 2.212", "H -2.440 -0.959 -0.198", "H -2.431 -0.120 -2.363", "H -2.447 1.223 -3.117", "H -0.974 1.187 -1.553", "H 0.956 -3.350 1.345", "H 1.734 -3.051 2.638", "H -1.602 3.769 1.029", "H -2.088 2.431 1.614", "H 2.046 -1.490 1.198", "H -0.992 2.108 -0.197"], "saddle 4": ["O -0.413 0.138 -1.286", "Si 0.153 0.006 0.268", "O 1.632 -0.658 0.626", "C -1.100 0.317 1.652", "Cl -1.816 1.987 1.694", "O 0.814 1.693 0.179", "Si 1.599 2.620 1.339", "O 0.037 2.671 -1.883", "O -2.325 -1.875 -1.575", "O 1.224 -3.785 -0.362", "O -0.442 -1.866 0.357", "H -1.055 -0.537 -1.592", "H 2.416 -0.111 0.477", "H -0.644 0.146 2.638", "H -1.954 -0.362 1.557", "H 1.274 2.089 2.679", "H 3.060 2.528 1.108", "H 1.141 4.016 1.176", "H 0.441 2.296 -0.850", "H -0.662 3.336 -1.744", "H -1.249 -2.050 -0.185", "H -2.314 -2.592 -2.230", "H -3.259 -1.637 -1.463", "H 1.674 -4.182 0.402", "H 1.943 -3.461 -0.928", "H -0.411 1.833 -2.151", "H 0.236 -2.562 0.096"]}, "run_times": ["search by a learned potential (OrbMol-v2) plus a model of solvation (27 atoms): 650 s on 32 vCPUs (AMD EPYC).", "convergence of saddles, with the descents to their ends, by B3LYP-D4 in C-PCM water, in PySCF, 10 runs (27 atoms): 329 to 2,419 s each on 8 vCPUs (AMD EPYC, Intel Xeon).", "relaxation of the lowest candidates by B3LYP-D4 in C-PCM water, in PySCF, 4 runs (27 atoms): 397 to 611 s each on 8 vCPUs (AMD EPYC, Intel Xeon).", "vibrations by B3LYP-D4 in C-PCM water, in PySCF, 9 runs (14 to 27 atoms): 149 to 1,384 s each on 16 vCPUs (AMD EPYC).", "def2-TZVPD single points in PySCF, in four functionals in SMD water, and in ωB97M-V also in C-PCM and a vacuum, 16 runs (3 to 27 atoms): 18 to 1,649 s each on 4 vCPUs (AMD EPYC, Intel Xeon).", "search by a learned potential (OrbMol-v2) plus a model of solvation, 3 runs (11 to 14 atoms): 54 to 310 s each on 16 vCPUs (AMD EPYC).", "relaxation of the lowest candidates by B3LYP-D4 in C-PCM water, in PySCF, 5 runs (3 to 14 atoms): 17 to 190 s each on 4 vCPUs (AMD EPYC).", "vibrations by B3LYP-D4 in C-PCM water, in PySCF, 4 runs (3 to 13 atoms): 7 to 154 s each on 4 vCPUs (AMD EPYC, Intel Xeon).", "search by a learned potential (OrbMol-v2) plus a model of solvation, 2 runs (3 to 6 atoms): 10 to 18 s each on 4 vCPUs (AMD EPYC)."]}